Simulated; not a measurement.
{"property": "how strain changes a hop's barrier", "host": "zinc-blende BAs", "formula": "BAs", "defect": "an interstitial Mg", "symbol": "Mg_i", "method": "Plane-wave PAW DFT, in a supercell of 256 sites with one k-point away from Γ, Gaussian smearing of 0.01 eV and no symmetry, at 0 K and without vibrations, dispersion or spin–orbit coupling. The starts are the lowest form and the highest saddle of the lowest path for long-range travel that a search with elastic bands had found in r²SCAN, without strain and with an older build. r²SCAN relaxed the atoms to 0.005 eV/Å without strain, and to 0.01 at each strain of the series. The saddle, to twice those forces, came from a minimum-mode search that tested its curvature and order once but not its ends, and was mostly followed by relaxations across that mode and our own Newton steps along it. HSE06 and PBEsol each moved the atoms again, without strain. Each method has its own lattice and elastic constants, and its cutoff's middle is 450 eV in r²SCAN, 390 eV in HSE06 and 390 eV in PBEsol. Each relaxed cell was searched for lower electronic states. A strained one starts from the unstrained structure and magnetic order, so another form may come lower under strain. Dipoles come from the stress less the perfect supercell's, averaged over the defect's own symmetry. Charged formation energies have Kumagai and Oba's correction, with r²SCAN's static permittivity and its slope in the strain. Their dipoles take the band edge's own slope, in place of the program's estimated offset. A barrier is a plain difference of energies.", "known_error": "This kind missed its check against measurements. The main methods missed five measured migration volumes, all small, by 93% of their mean size on average. Only one was in a host with a gap, germanium, where r²SCAN has the right sign but over twice the size. No saddle's anisotropy was checked. A migration volume can depend on the supercell's size, mostly in oxides and Ge. In r²SCAN a larger supercell changed 13 of 77 migration volumes by over 10% and 0.5 Å³, with a median of 19% among those. Ten of them were among the 32 in oxides, and two among the five in Ge.", "definitions": "Strain and stress are positive in tension. The conventional cell's a lies along x and its b in the plane of x and y, and tensors are listed as xx, yy, zz, yz, xz and xy. The elastic dipole is minus the formation energy's slope in the strain, with the atoms' chemical potentials fixed. The relaxation volume is that energy's slope in the pressure, where 1 Å³ is 6.24 meV/GPa. It's the crystal's change of volume at a fixed number of sites. An atom's listed neighbours are only its nearest, and may leave out bonds that are over about a tenth longer. A charged defect's values depend on where its electrons go, and have the Fermi level tied to the valence band's top unless they name the conduction band. Where a strain splits either edge, dipoles and slopes take its mean. The barrier is the saddle's energy over the lowest form's, which needn't lie beside it, and leaves out the defect's formation. The migration dipole is the saddle's less the mean over the lowest form's orientations, and a positive migration volume means that pressure raises the barrier. Under biaxial strain the crystal is a film on the named plane with a free face, and under uniaxial stress a bar along the named direction with free sides, both by linear elasticity. Slopes are for the printed orientation under each equivalent plane or direction. The series takes at each sign the one that lowers the energy most, as if the defect could turn, and does so for the form and the saddle separately, so it gives the easiest copy of this hop, which needn't be enough for long-range travel. The barrier's slopes hold only while a strain splits the lowest form's orientations by less than kT.", "notes": ["This charge needn't be the stable one at a given Fermi level."], "host_crystal": {"space_group": "F-43m", "a_b_c_Å": {"r²SCAN": [4.785, 4.785, 4.785], "HSE06": [4.771, 4.771, 4.771], "PBEsol": [4.768, 4.768, 4.768]}, "volume_per_atom_Å3": {"r²SCAN": 13.69, "HSE06": 13.58, "PBEsol": 13.55}, "bulk_modulus_GPa": {"r²SCAN": 140, "HSE06": 146, "PBEsol": 140}, "elastic_constants_in_r²SCAN_GPa": {"C11": 289, "C12": 66, "C44": 157}, "band_gap_eV": {"r²SCAN": 1.38, "HSE06": 1.82, "PBEsol": 1.08}, "gap_under_pressure_meV_per_GPa": {"r²SCAN": -7.0, "HSE06": -6.7, "PBEsol": -7.1}}, "lowest_form": {"charge": 2, "net_spin_μB": 0, "structure_in_r²SCAN": {"point_group_within_0.04_Å": "-43m", "in_words": "One Mg lies between the sites, with 4 B at 2.18 Å and 6 As at 2.52 Å.", "nearest_atoms_Å": ["Mg 0.00 0.00 0.00", "B 1.26 1.26 1.26", "B 1.26 -1.26 -1.26", "B -1.26 1.26 -1.26", "B -1.26 -1.26 1.26", "As 0.00 0.00 2.52", "As 0.00 0.00 -2.52", "As 0.00 -2.52 0.00", "As 2.52 0.00 0.00", "As -2.52 0.00 0.00", "As 0.00 2.52 0.00"]}, "Bader_charges_and_volumes_in_r²SCAN": "Mg +1.65 e and 4.3 Å³; the perfect host's As -0.21 e and 18.7 Å³; the perfect host's B +0.21 e and 8.7 Å³", "elastic_dipole_eV": {"r²SCAN": [15.8, 15.8, 15.8, 0.0, 0.0, 0.0], "HSE06": [15.8, 15.8, 15.8, 0.0, 0.0, 0.0], "PBEsol": [15.6, 15.6, 15.6, 0.0, 0.0, 0.0]}, "relaxation_volume_Å3": {"r²SCAN": 18.0, "HSE06": 17.4, "PBEsol": 17.8}, "relaxation_volume_with_the_Fermi_level_at_the_conduction_band_Å3": {"r²SCAN": 15.7, "HSE06": 15.2, "PBEsol": 15.5}}, "saddle": {"charge": 2, "net_spin_μB": 0, "structure_in_r²SCAN": {"point_group_within_0.04_Å": "3m", "in_words": "One Mg lies between the sites, with 3 B at 2.18 Å and 3 As at 2.26 Å. The host's other largest moves are As by 0.30 Å, As by 0.30 Å and As by 0.30 Å.", "nearest_atoms_Å": ["Mg 0.00 0.00 0.00", "B 2.04 0.54 0.54", "B -0.54 0.54 -2.04", "B -0.54 -2.04 0.54", "As -1.95 -0.81 -0.81", "As 0.81 1.95 -0.81", "As 0.81 -0.81 1.95"]}, "Bader_charges_and_volumes_in_r²SCAN": "Mg +1.64 e and 4.6 Å³", "elastic_dipole_eV": {"r²SCAN": [19.4, 19.4, 19.4, -4.7, 4.7, 4.7], "HSE06": [19.3, 19.3, 19.3, -4.7, 4.7, 4.7], "PBEsol": [18.9, 18.9, 18.9, -4.5, 4.5, 4.5]}, "relaxation_volume_Å3": {"r²SCAN": 22.1, "HSE06": 21.2, "PBEsol": 21.5}, "relaxation_volume_with_the_Fermi_level_at_the_conduction_band_Å3": {"r²SCAN": 19.9, "HSE06": 19.1, "PBEsol": 19.3}}, "hop": {"largest_moves_between_its_ends": "Mg by (-1.2, 1.2, 1.2) Å", "barrier_eV": {"r²SCAN": 2.1, "HSE06": 2.17, "PBEsol": 2.02}, "migration_dipole_eV": {"r²SCAN": [3.6, 3.6, 3.6, -4.7, 4.7, 4.7], "HSE06": [3.5, 3.5, 3.5, -4.7, 4.7, 4.7], "PBEsol": [3.3, 3.3, 3.3, -4.5, 4.5, 4.5]}, "migration_volume_Å3": {"r²SCAN": 4.1, "HSE06": 3.9, "PBEsol": 3.8}, "slopes_of_the_barrier": {"meV_per_%_of_biaxial_strain": {"(0 0 1), (0 1 0), (1 0 0)": {"r²SCAN": -56, "HSE06": -54, "PBEsol": -49}}, "meV_per_%_of_strain_under_uniaxial_stress": {"[1 1 0], [0 1 -1], [1 0 1]": {"r²SCAN": -75, "HSE06": -74, "PBEsol": -70}, "[1 -1 0], [1 0 -1], [0 1 1]": {"r²SCAN": 20, "HSE06": 22, "PBEsol": 22}}}, "classical_rates_with_an_assumed_prefactor_of_1e13_per_s": {"at_400_°C": {"log10_of_hops_per_s": {"r²SCAN": -2.7, "HSE06": -3.3, "PBEsol": -2.2}, "factor_at_1_GPa_of_pressure": {"r²SCAN": 0.64, "HSE06": 0.66, "PBEsol": 0.67}, "range_of_the_methods_in_decades": 1.1}}}, "agreement_of_the_methods": "Each of the defect's volumes and slopes has 3 methods. Of the 8 that aren't close to zero, they agree on every sign, and their range is a median 5% of the largest size.", "series_in_r²SCAN": {"hydrostatic_pressure": {"volume_change_%": [-1.5, 0.0, 1.5], "pressure_GPa": [2.18, 0.0, -2.04], "lowest_form": {"mean_distance_from_Mg_to_its_4_nearest_B_Å": [2.165, 2.176, 2.188]}, "saddle": {"mean_distance_from_Mg_to_its_3_nearest_B_Å": [2.168, 2.182, 2.196]}, "barrier_eV": [2.155, 2.101, 2.047]}, "biaxial_strain_on_(0 0 1)_unless_another_is_named": {"strain_%": [-2.0, -1.0, 0.0, 1.0, 2.0], "stress_GPa": [-7.02, -3.38, 0.0, 3.12, 6.01], "volume_change_per_unit_strain": 1.54, "lowest_form": {"mean_distance_from_Mg_to_its_4_nearest_B_Å": [2.153, 2.165, 2.176, 2.188, 2.2]}, "saddle": {"mean_distance_from_Mg_to_its_3_nearest_B_Å": [2.154, 2.168, 2.182, 2.196, 2.211]}, "barrier_eV": [2.204, 2.155, 2.101, 2.043, 1.982]}, "uniaxial_stress_along_[1 1 0]_unless_another_is_named": {"strain_%": [-1.0, 0.0, 1.0], "stress_GPa": [-3.29, 0.0, 3.1], "volume_change_per_unit_strain": 0.76, "lowest_form": {"mean_distance_from_Mg_to_its_4_nearest_B_Å": [2.17, 2.176, 2.182]}, "saddle": {"direction": ["[1 -1 0]", null, "[1 1 0]"], "mean_distance_from_Mg_to_its_3_nearest_B_Å": [2.178, 2.182, 2.192]}, "barrier_eV": [2.078, 2.101, 2.026]}}, "run_times": ["r²SCAN relaxation and search for lower states of the perfect supercell, in the DFT code (256 atoms): 276 s on 16 vCPUs (AMD EPYC).", "r²SCAN relaxation and search for lower states, in the DFT code (257 atoms): 230 s on 16 vCPUs (AMD EPYC).", "r²SCAN relaxations and searches for lower states under strain of the perfect supercell, in the DFT code, 4 runs (256 atoms): 374 to 637 s each on 16 vCPUs (AMD EPYC, Intel Xeon).", "r²SCAN relaxations and searches for lower states under strain, in the DFT code (257 atoms): 1,422 s on 16 vCPUs (AMD EPYC).", "r²SCAN saddle search and search for lower states, in the DFT code (257 atoms): 1,291 s on 16 vCPUs (Intel Xeon).", "r²SCAN saddle searches and searches for lower states under strain, in the DFT code (257 atoms): 2,695 s on 16 vCPUs (Intel Xeon).", "HSE06 relaxation and search for lower states of the perfect supercell, in the DFT code (256 atoms): 41 s on one H200.", "HSE06 relaxation and search for lower states, in the DFT code (257 atoms): 54 s on one H100.", "HSE06 saddle search and search for lower states, in the DFT code (257 atoms): 47 s on one H100.", "PBEsol relaxation and search for lower states of the perfect supercell, in the DFT code (256 atoms): 328 s on 16 vCPUs (AMD EPYC 9755).", "PBEsol relaxation and search for lower states, in the DFT code (257 atoms): 293 s on 16 vCPUs (Intel Xeon).", "PBEsol saddle search and search for lower states, in the DFT code (257 atoms): 325 s on 16 vCPUs (Intel Xeon)."]}